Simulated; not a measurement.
{"formula": "Ca6LaZn2", "space_group": "C2/m", "property": "magnetic moments under pressure", "method": {"name": "r²SCAN, from cells of slightly less and more volume with the shape and atoms relaxed, at 0 K", "program": "dft", "known_error": "In our tests of r²SCAN on three strongly magnetic metals, the net moment's fall with pressure was within 12% of the measured one in two of them, but three times too small in YFe₂, and in 29 crystals whose d ln m/d ln V was 1 or more, another meta-GGA found no magnetic order in half, and typically differed by a factor of two in the rest."}, "notes": ["The remaining notes are on the crystal's structure and ground state.", "r²SCAN can give a metal moments that are too large, or that the real one lacks, and can choose the wrong order."], "caution": "The crystal's structure or ground state is in some doubt; see the notes after the results.", "values": {"log_moment_slope_with_log_volume": 2.25, "hydrostatic_bulk_modulus_GPa": 23.0}, "structure": {"cell": {"a": 13.461, "b": 3.77, "c": 13.125, "beta": 111.4}, "sites": [["Ca", "4i", 0.0462, 0, 0.3118], ["Ca", "4i", 0.3059, 0, 0.1267], ["Ca", "4i", 0.3298, 0, 0.4066], ["La", "2a", 0, 0, 0], ["Zn", "4i", 0.3398, 0, 0.8006]], "relaxed_in": "r²SCAN", "starting_structure": "a calculated one from the Alexandria database"}, "ground_state": {"method": "r²SCAN", "program": "dft", "energy_above_hull_meV_per_atom": 63, "magnetic_order": "antiferromagnetic", "kind_of_order_is_decided_in_this_method": false}, "notes_on_the_results": {"notes": ["With 2% less and more volume (steps of 0.02 in ln V), and the shape and atoms relaxed, in the same magnetic order, the pressure changes by +0.48 and −0.44 GPa, which is a bulk modulus of 23.0 GPa. Each 1% of volume changes a by 0.33%, b by 0.32% and c by 0.32%, and the angles too.", "The integral of the spin density's size, which is 0.22 μB per atom, changes by −3.66% when squeezed and by +5.32% when stretched, so d ln m/d ln V is 2.25.", "The remaining notes are on the crystal's structure and ground state.", "The magnetic order is undecided, since the lowest states are too close to rank with confidence."]}, "run_times": {"this_property": ["r²SCAN relaxation in a fixed cell, 9 runs (18 atoms, 160 k-points, spin-polarised): from 2.5 min (3 steps) to 7.1 min (4 steps) on 16 vCPUs, summing to 39 min."]}}